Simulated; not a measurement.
{"film": "fluorosilicate glass (SiOF) with 7% F", "guest": "Ga", "method": "Plane-wave PAW DFT in our DFT code, at Γ, in fixed periodic cells with one added atom of the guest. Many starts were proposed by a learned potential, and r²SCAN found every structure here, with a cutoff of 330 eV, coarse grids and a held total spin. Energies are single points at those structures, with a free spin and the program's search for lower electronic states, in r²SCAN, r²SCAN+rVV10 and PBEsol at 570 eV, and in HSE06 and DD-PBE0 at 510 eV. (The cutoffs are smooth, and the program's warnings quote their upper ends, 10% higher.) Another method may prefer another site, spin or path than r²SCAN's. DD-PBE0 is PBE0 with 1/ε∞ of exact exchange, here 0.48. A full shell with a wide gap was tested for a magnetic state only in r²SCAN. There is no spin–orbit coupling, and no thermal or zero-point term. A cell's highest filled and lowest empty Kohn–Sham levels are given where they lie at the guest, shifted for its images, which can put them outside the gap.", "cells": "The film is modelled by 5 periodic cells, with no surface, which were chosen from 12 for a low energy and a wide gap. Each was built from chosen groups, with no dangling bond, by Wooten, Winer and Weaire's bond switching on our own rough springs, at a chosen 2.1 g/cm³, so its chemistry is assumed, and a deposited film has more defects. The learned potential PET-MAD-S 1.6 then relaxed each, with or without a brief anneal, and kept whichever of 50 or more local disturbances lowered it, and r²SCAN+rVV10 relaxed it to zero stress. This record uses 3 of them.", "check_against_measurements": "We found no measured energy of solution or charge level to check these against. Ten ions' bonds in silica, two silicate glasses and As₂Se₃ were a mean of 3.7% from those in X-ray absorption, and mostly too long, which missed our mark of 3%. The measured ions have compensating charges nearby, which these lack, and six are in a glass of another composition.", "known_errors": "Cells scatter by a median 0.14 eV, and in 10 trials another seed's first search moved the stablest energy by a mean of 0.15 eV (each about 6% of a typical one), and at worst by 0.65 eV. In cells four times as large, 9 energies at charge +1 moved by a mean of 0.02 eV (about 1%), 16 at +2 by 0.10 eV (2%), and 10 at higher charges by 0.25 eV (5%), and at worst by 0.53 eV. About a tenth of charged sites have a potential that is centred away from the guest, and can be further off. VASP's r²SCAN, at the same structures, differed from 21 energies of solution by a mean of 0.04 eV (1.5%). A search twice as hard found a site over 0.1 eV lower for 16 of 81 charges, and ended that much higher for 3. Real films have rarer and deeper sites, and other defects, than a few small cells do, and their density may differ.", "film_alone": {"atoms_in_a_cell": {"Si": 36, "F": 8, "O": 68}, "density_g_per_cm3": 2.2, "r²SCAN_permittivity_at_Γ_as_a_median_of_three_cells": {"static": 3.58, "optical": 2.07}, "gap_at_Γ_eV": {"r²SCAN": 6.57, "r²SCAN+rVV10": 6.45, "PBEsol": 5.86, "HSE06": 7.68, "DD-PBE0": 10.86}}, "definitions": "An energy of solution is that of moving one atom from its own crystal (orthorhombic (α) Ga, relaxed in each semilocal method on a dense mesh), or from the vacuum, to the lowest site found in a cell. Any electrons go to or from the middle of that method's gap. A real contact sets another Fermi level, and each eV higher adds the charge × 1 eV, so a negative energy needn't mean that the metal dissolves. A charge is the whole cell's, and needn't be the guest's oxidation state. Its images are corrected by Kumagai and Oba's scheme. Charges from 0 to +3 were tried. A learned potential relaxed over 100 starts in a cell, in its voids and its bonds, and at each charge r²SCAN relaxed the lowest few and some others. The guest replaces no atom, so a slow reaction with the film could end lower. A charge has values only if r²SCAN leaves no loose electron, hole or spin in the film in at least half of the cells, though the film's own bonds may take up or give a pair of electrons. A level under 0 or over the gap lies in a band. Two of the film's atoms count as bonded up to 0.33 Å over their covalent radii's sum, unless both are Si, Ge, B or P and they share two or more N, O or C neighbours. A bond is listed as broken or made only if their distance also changes by over 0.5 Å, and a metal's contacts with metals, Si or Ge aren't listed.", "stablest_charge_at_mid-gap": {"r²SCAN": "+1", "r²SCAN+rVV10": "+1", "PBEsol": "+1", "HSE06": "+1", "DD-PBE0": "+1"}, "its_mean_energy_of_solution_eV": {"from_its_crystal": {"r²SCAN": 0.97, "r²SCAN+rVV10": 0.85, "PBEsol": 0.97}, "from_the_free_atom": {"r²SCAN": -1.86, "r²SCAN+rVV10": -2.18, "PBEsol": -2.09, "HSE06": -2.06, "DD-PBE0": -2.36}}, "references'_moments_μB": {"the_free_atom": 1.0}, "mean_charge_levels_over_the_valence_edge_eV": {"r²SCAN": {"+3/+1": -0.05, "+1/0": 4.9}, "r²SCAN+rVV10": {"+3/+1": -0.03, "+1/0": 4.86}, "PBEsol": {"+3/+1": -0.26, "+1/0": 4.77}, "HSE06": {"+3/+1": 0.74, "+1/0": 5.9}, "DD-PBE0": {"+3/+1": 2.77, "+1/0": 7.81}}, "methods_agree_on": {"the_stablest_charge": true, "the_sign_from_its_crystal": true, "the_sign_from_the_free_atom": true}, "by_charge": {"0": {"mean_from_its_crystal_eV": {"r²SCAN": 2.59, "r²SCAN+rVV10": 2.49, "PBEsol": 2.8}, "mean_from_the_free_atom_eV": {"r²SCAN": -0.25, "r²SCAN+rVV10": -0.54, "PBEsol": -0.26, "HSE06": 0.0, "DD-PBE0": 0.01}, "r²SCAN_lowest_sites": {"cell 1": {"from_its_crystal_eV": 2.6, "film's_bonds_changed": "none", "neighbours_Å": "none (the nearest is F at 2.90)", "guest's_Bader_charge_e": 0.16, "cell's_moment_μB": 1.0, "guest's_Hirshfeld_moment_μB": 0.68, "highest_filled_level": {"over_the_film's_valence_edge_eV": 5.76, "share_on_the_guest": 0.66}, "atoms_within_3.6_Å_of_the_guest_xyz": "F 0.03 2.71 -1.03; O -0.60 -2.86 -0.73; O -2.43 0.15 1.78; F 0.48 0.29 -3.15; O -1.06 -2.03 2.26; O -2.05 -1.45 -2.47"}, "cell 2": {"from_its_crystal_eV": 2.62, "film's_bonds_changed": "none", "neighbours_Å": "none (the nearest is F at 2.78)", "guest's_Bader_charge_e": 0.14, "cell's_moment_μB": 1.0, "guest's_Hirshfeld_moment_μB": 0.69, "highest_filled_level": {"over_the_film's_valence_edge_eV": 5.64, "share_on_the_guest": 0.68}, "atoms_within_3.6_Å_of_the_guest_xyz": "F 0.84 2.14 -1.56; O -1.73 0.13 -2.23; O -2.00 -2.13 -0.87; O 2.57 -0.56 1.69; Si -1.93 -1.49 -2.35; O 2.31 2.00 1.55; O 0.87 -2.47 2.29"}, "cell 3": {"from_its_crystal_eV": 2.55, "film's_bonds_changed": "none", "neighbours_Å": "none (the nearest is O at 2.93)", "guest's_Bader_charge_e": 0.12, "cell's_moment_μB": 1.0, "guest's_Hirshfeld_moment_μB": 0.74, "highest_filled_level": {"over_the_film's_valence_edge_eV": 5.45, "share_on_the_guest": 0.73}, "lowest_empty_level": {"over_the_film's_valence_edge_eV": 6.28, "share_on_the_guest": 0.64}, "atoms_within_3.6_Å_of_the_guest_xyz": "O 1.97 2.15 -0.19; O -2.18 -1.94 0.46; O -0.43 3.17 -0.25; F 0.00 -3.23 0.64"}}}, "+1": {"mean_from_its_crystal_eV": {"r²SCAN": 0.97, "r²SCAN+rVV10": 0.85, "PBEsol": 0.97}, "mean_from_the_free_atom_eV": {"r²SCAN": -1.86, "r²SCAN+rVV10": -2.18, "PBEsol": -2.09, "HSE06": -2.06, "DD-PBE0": -2.36}, "r²SCAN_lowest_sites": {"cell 1": {"from_its_crystal_eV": 0.93, "charge_correction_in_that_eV": 0.46, "film's_bonds_changed": "none", "neighbours_Å": "none (the nearest is F at 2.59)", "guest's_Bader_charge_e": 0.92, "cell's_moment_μB": 0, "lowest_empty_level": {"over_the_film's_valence_edge_eV": 4.57, "share_on_the_guest": 0.68}, "atoms_within_3.6_Å_of_the_guest_xyz": "F 0.77 0.37 -2.45; O -1.63 -1.25 -1.61; O -0.21 -2.72 -0.05; F 0.27 2.77 -0.37; O -1.98 0.28 2.34; Si -1.35 -2.82 -1.22; O -3.24 0.76 -1.16; O -0.64 -1.89 2.93"}, "cell 2": {"from_its_crystal_eV": 0.92, "charge_correction_in_that_eV": 0.48, "film's_bonds_changed": "none", "neighbours_Å": "none (the nearest is F at 2.49)", "guest's_Bader_charge_e": 0.92, "cell's_moment_μB": 0, "lowest_empty_level": {"over_the_film's_valence_edge_eV": 4.81, "share_on_the_guest": 0.64}, "atoms_within_3.6_Å_of_the_guest_xyz": "F 0.35 -0.89 2.30; O -1.08 -2.24 -0.57; F 2.22 -1.32 0.36; O -1.29 2.59 1.06; O -3.21 0.45 -0.07; O -0.16 -1.51 -2.90; O -2.56 -1.61 1.47; Si -0.34 -2.78 -1.94; Si -3.30 -0.18 1.43"}, "cell 3": {"from_its_crystal_eV": 1.07, "charge_correction_in_that_eV": 0.46, "film's_bonds_changed": "none", "neighbours_Å": "none (the nearest is O at 2.53)", "guest's_Bader_charge_e": 0.89, "cell's_moment_μB": 0, "lowest_empty_level": {"over_the_film's_valence_edge_eV": 4.47, "share_on_the_guest": 0.68}, "atoms_within_3.6_Å_of_the_guest_xyz": "O 1.03 -0.91 2.13; O 1.03 0.32 -2.41; O 1.65 -2.08 -0.01; O -2.59 1.35 -1.33; O -2.38 -1.29 -1.74; Si 1.97 -2.13 1.59; O -1.03 2.22 2.35; O 3.20 0.94 -0.96; Si -2.62 0.15 -2.43"}}}, "+2": {"mean_from_its_crystal_eV": {"r²SCAN": 4.42, "r²SCAN+rVV10": 4.21, "PBEsol": 4.4}, "mean_from_the_free_atom_eV": {"r²SCAN": 1.58, "r²SCAN+rVV10": 1.18, "PBEsol": 1.33, "HSE06": 1.3, "DD-PBE0": 0.53}, "r²SCAN_lowest_sites": {"cell 1": {"from_its_crystal_eV": 4.23, "charge_correction_in_that_eV": 1.68, "film's_bonds_changed": "none", "neighbours_Å": "O 2.07, O 2.08, O 2.11, F 2.15", "guest's_Bader_charge_e": 1.5, "cell's_moment_μB": 1.0, "guest's_Hirshfeld_moment_μB": 0.61, "highest_filled_level": {"over_the_film's_valence_edge_eV": -0.83, "share_on_the_guest": 0.55}, "lowest_empty_level": {"over_the_film's_valence_edge_eV": 0.81, "share_on_the_guest": 0.56}, "atoms_within_3.6_Å_of_the_guest_xyz": "O -1.66 1.15 -0.44; O -1.07 -1.48 1.00; O 0.89 -1.88 -0.39; F 0.90 0.30 1.93; Si -0.24 -2.83 0.41; O -1.70 -0.68 -2.21; Si -2.21 0.85 -2.00; Si -2.19 2.41 0.59; Si 2.57 -2.06 -0.61; O -0.84 3.09 1.07; Si -2.10 -1.47 2.34; O 2.97 -1.03 -1.75"}, "cell 2": {"from_its_crystal_eV": 4.43, "charge_correction_in_that_eV": 1.84, "film's_bonds_changed": "none", "neighbours_Å": "O 2.01, O 2.02, O 2.04", "guest's_Bader_charge_e": 1.45, "cell's_moment_μB": 1.0, "guest's_Hirshfeld_moment_μB": 0.65, "highest_filled_level": {"over_the_film's_valence_edge_eV": -1.22, "share_on_the_guest": 0.59}, "lowest_empty_level": {"over_the_film's_valence_edge_eV": 0.62, "share_on_the_guest": 0.6}, "atoms_within_3.6_Å_of_the_guest_xyz": "O -1.73 0.35 0.96; O 0.05 -1.99 0.39; O -0.24 0.38 -1.99; O 1.22 -1.69 -1.84; F -2.01 -1.56 -1.41; Si 0.97 -2.85 -0.77; Si 0.58 -0.74 -2.97; O -2.40 1.53 -1.31; Si -1.90 -0.16 2.60; Si -2.99 1.20 0.13; Si -1.35 1.58 -2.52; Si -1.02 -2.73 1.50; O -1.23 -1.62 2.64; O -0.01 2.64 2.21"}, "cell 3": {"from_its_crystal_eV": 4.61, "charge_correction_in_that_eV": 1.74, "film's_bonds_changed": "none", "neighbours_Å": "O 2.01, O 2.02, O 2.07", "guest's_Bader_charge_e": 1.43, "cell's_moment_μB": 1.0, "guest's_Hirshfeld_moment_μB": 0.62, "highest_filled_level": {"over_the_film's_valence_edge_eV": -1.26, "share_on_the_guest": 0.54}, "lowest_empty_level": {"over_the_film's_valence_edge_eV": 0.47, "share_on_the_guest": 0.58}, "atoms_within_3.6_Å_of_the_guest_xyz": "O 1.10 1.32 -1.05; O 0.80 -0.72 1.71; O -1.34 1.17 1.06; O 1.33 -0.77 -2.45; Si -2.47 0.09 1.77; O 3.05 -0.02 0.61; Si 1.06 2.93 -0.50; Si 2.07 0.65 -2.31; Si 2.48 -0.59 1.98; O -0.51 3.18 -0.32; O -3.07 -0.84 0.62; Si -0.20 -1.64 2.81; O -1.57 -0.79 2.77; Si -1.74 2.80 0.65"}}}, "+3": {"mean_from_its_crystal_eV": {"r²SCAN": 7.64, "r²SCAN+rVV10": 7.36, "PBEsol": 7.35}, "mean_from_the_free_atom_eV": {"r²SCAN": 4.8, "r²SCAN+rVV10": 4.33, "PBEsol": 4.29, "HSE06": 4.14, "DD-PBE0": 2.95}, "r²SCAN_lowest_sites": {"cell 1": {"from_its_crystal_eV": 7.77, "charge_correction_in_that_eV": 3.93, "film's_bonds_changed": "none", "neighbours_Å": "O 1.92, O 1.95, O 1.96, O 2.01, O 2.04", "guest's_Bader_charge_e": 2.04, "cell's_moment_μB": 0, "lowest_empty_level": {"over_the_film's_valence_edge_eV": 1.19, "share_on_the_guest": 0.4}, "atoms_within_3.6_Å_of_the_guest_xyz": "O -0.62 1.12 -1.43; O -0.50 -1.36 1.30; O 1.81 0.51 0.55; O -0.33 1.37 1.44; O 0.37 -1.05 -1.71; Si 1.25 1.19 2.01; Si 0.24 0.33 -2.70; O -1.77 -2.03 -0.77; Si -0.56 -2.49 -1.76; Si -1.88 -2.32 0.81; O 1.14 -0.08 3.00; Si 0.23 -1.41 2.88; Si -1.81 2.37 -1.69; Si -1.73 1.79 2.38; O 1.62 1.03 -2.90; Si 3.52 0.36 0.10"}, "cell 2": {"from_its_crystal_eV": 7.68, "charge_correction_in_that_eV": 3.87, "film's_bonds_changed": "none", "neighbours_Å": "O 1.89, O 1.91, O 1.96, O 1.96, O 2.01", "guest's_Bader_charge_e": 2.05, "cell's_moment_μB": 0, "lowest_empty_level": {"over_the_film's_valence_edge_eV": 1.41, "share_on_the_guest": 0.39}, "atoms_within_3.6_Å_of_the_guest_xyz": "O -0.75 -0.04 -1.74; O -1.38 -0.96 0.90; O 0.77 -1.78 0.27; O 1.41 0.91 1.01; O 0.10 1.90 -0.66; Si -0.46 -2.34 1.31; Si -0.62 1.61 -2.14; Si 1.50 2.40 0.13; Si -2.64 -0.11 1.71; Si 2.37 -2.05 -0.30; Si 2.73 0.04 1.71; F 2.19 -1.59 -1.78; F -3.13 0.81 0.54; O -1.81 0.72 2.76; Si -1.64 -1.10 -2.74; O 3.21 -0.93 0.50; O -0.02 -2.17 2.82"}, "cell 3": {"from_its_crystal_eV": 7.48, "charge_correction_in_that_eV": 3.88, "film's_bonds_changed": "none", "neighbours_Å": "O 1.89, O 1.92, O 1.96, O 2.04, O 2.05", "guest's_Bader_charge_e": 2.04, "cell's_moment_μB": 0, "lowest_empty_level": {"over_the_film's_valence_edge_eV": 1.33, "share_on_the_guest": 0.38}, "atoms_within_3.6_Å_of_the_guest_xyz": "O -0.92 -1.02 1.30; O 1.50 0.88 0.82; O -1.25 1.29 -0.80; O -0.08 -0.38 -2.01; O 1.66 -1.10 -0.50; O -1.67 1.39 1.64; Si 2.79 -0.09 0.23; Si -1.04 0.93 -2.46; Si 1.37 -1.24 -2.17; Si -1.82 -0.03 2.44; Si -2.51 1.74 0.27; Si -1.10 -2.77 1.20; Si 1.67 2.16 1.99; O -1.62 -2.99 -0.28; F 0.35 -3.28 1.39"}}}}, "run_times": ["the guest's starting places, by geometry alone, 3 runs: 9 to 11 s each on 4 vCPUs (AMD EPYC).", "relaxations with a learned potential, and not DFT, 24 runs (113 atoms): 4 to 25 s each on one shared H100.", "relaxations at each charge, in r²SCAN at the searches' cutoff, in our DFT code, 3 runs (113 atoms): 2,112 to 6,639 s each on 8 vCPUs (AMD EPYC, Intel Xeon).", "single points in r²SCAN, then r²SCAN+rVV10, then PBEsol, with the search for lower states, in our DFT code, 15 runs (112 to 113 atoms): 63 to 646 s each on 8 vCPUs (AMD EPYC, Intel Xeon).", "single points in HSE06, then DD-PBE0, with the search for lower states, in our DFT code, 3 runs (112 atoms): 13 to 17 s each on one H200.", "single points in HSE06, then DD-PBE0, with the search for lower states, in our DFT code, 7 runs (113 atoms): 343 to 1,594 s each on 16 vCPUs (AMD EPYC, Intel Xeon).", "relaxations of the film with the guest taken out, in r²SCAN at the searches' cutoff, in our DFT code, 3 runs (112 atoms): 184 to 661 s each on 4 vCPUs (Intel Xeon).", "single points in HSE06, then DD-PBE0, with the search for lower states, in our DFT code, 5 runs (113 atoms): 15 to 36 s each on one H100.", "the free atom in r²SCAN, in our DFT code (1 atoms): 166 s on 8 vCPUs (AMD EPYC).", "the free atom in r²SCAN+rVV10, in our DFT code (1 atoms): 173 s on 8 vCPUs (AMD EPYC).", "the free atom in PBEsol, in our DFT code (1 atoms): 154 s on 8 vCPUs (AMD EPYC).", "the free atom in HSE06, in our DFT code (1 atoms): 164 s on 8 vCPUs (AMD EPYC).", "the free atom in DD-PBE0, in our DFT code (1 atoms): 155 s on 8 vCPUs (AMD EPYC).", "the guest's own crystal, relaxed in r²SCAN, in our DFT code (4 atoms): 36 s on 8 vCPUs (AMD EPYC).", "the guest's own crystal, relaxed in r²SCAN+rVV10, in our DFT code (4 atoms): 31 s on 8 vCPUs (AMD EPYC).", "the guest's own crystal, relaxed in PBEsol, in our DFT code (4 atoms): 22 s on 8 vCPUs (AMD EPYC)."]}